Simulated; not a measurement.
{"formula": "Ca2FeN2", "space_group": "C2/m", "property": "magnetic ground state among collinear orders", "method": {"name": "r²SCAN", "program": "dft", "known_error": "On insulators without a U in our tests, it told rightly whether a magnet has a net moment or is an antiferromagnet in 124 of 135, missed measured ordered moments by 0.4 μB on average, and gave an order to 9 of 22 that really have none."}, "notes": ["The moments are spins alone, and a site's is that within a sphere whose radius is about 0.4 of its atom's shortest bond.", "A label such as N1 counts that element's sites, in the structure's order."], "caution": "Some of these results are doubtful; see the notes after them.", "structure": {"cell": {"a": 10.836, "b": 4.957, "c": 6.777, "beta": 121.01}, "sites": [["Ca", "4i", 0.0392, 0, 0.2652], ["Ca", "4i", 0.3222, 0, 0.9069], ["Fe", "4i", 0.3706, 0, 0.376], ["N", "4i", 0.1876, 0, 0.1117], ["N", "4i", 0.4797, 0, 0.6981]], "relaxed_in": "r²SCAN", "starting_structure": "a calculated one from the Materials Project"}, "values": {"magnetic_order": "antiferromagnetic", "kind_of_order_is_decided_in_this_method": true, "net_moment_μB_per_formula_unit": 0.0, "site_moments_μB": {"Fe": [2.59, -2.59], "N1": [0.12, -0.12]}, "list_of_orders": [{"order": "the ground state's order (spins opposed in all of the Fe–Fe pairs at 2.42 Å, all at 4.51 Å and none at 5.02 Å)", "energy_meV_per_magnetic_atom": -360}, {"order": "spins opposed in all of the Fe–Fe pairs at 2.42 Å, half at 4.51 Å and half at 5.02 Å", "energy_meV_per_magnetic_atom": -353}, {"order": "spins opposed in all of the Fe–Fe pairs at 2.42 Å, all at 4.51 Å and all at 5.02 Å", "energy_meV_per_magnetic_atom": -352}, {"order": "spins opposed in all of the Fe–Fe pairs at 2.42 Å, none at 4.51 Å and none at 5.02 Å", "energy_meV_per_magnetic_atom": -348}, {"order": "parallel spins", "energy_meV_per_magnetic_atom": 0}]}, "ground_state": {"method": "r²SCAN", "program": "dft", "energy_above_hull_meV_per_atom": 0}, "notes_on_the_results": {"notes": ["By their coarse meshes of k-points, the list's energies can be several meV off.", "Spins are opposed in all of the Fe–Fe pairs at 2.42 Å. The spins form (001) layers 1.4 to 4.4 Å apart, two up and two down.", "This is the lowest state found from 28 collinear starts. The list's distances and energies, per Fe, are from rougher runs with fewer k-points, on one structure close to the final one. With the two compared states relaxed and with the full k-points, this state lies 344 meV per Fe below parallel spins. The list leaves out further states, from −334 up. In the list, the state at 0 is a metal.", "Without a U, the gap in r²SCAN of a compound with moments on an open d shell can be several times too narrow."]}}